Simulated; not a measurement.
{"formula": "RbKSe3", "space_group": "Cmc2_1", "property": "band gap", "method": {"name": "HSE06, without phonons or spin–orbit coupling, but for the values that name the coupling", "program": "dft", "known_error": "In our tests on 150 semiconductors to which it gave 1 to 4 eV, HSE06 missed the measured gap by 0.3 eV on average, and was up to about 1 eV too narrow in ionic ones."}, "notes": ["HSE06's band edges were sought on its k-mesh, at points where the ground state's bands lie at or near their edges, and where its own levels pointed to a narrower gap. So a place that symmetry doesn't fix is usually taken from those bands, and is only rough.", "Coordinates of k are in the reciprocal axes of the conventional cell."], "structure": {"cell": {"a": 7.789, "b": 10.443, "c": 7.707}, "sites": [["Rb", "4a", 0, 0.0753, 0], ["K", "4a", 0, 0.4008, 0.2178], ["Se", "4a", 0, 0.2899, 0.6597], ["Se", "8b", 0.2378, 0.3367, 0.845]], "relaxed_in": "r²SCAN+rVV10", "starting_structure": "a calculated one, made by putting other elements into a structure from the Materials Project or the Crystallography Open Database and relaxing it with the learned potential PET-OMat"}, "values": {"band_gap_eV": 1.61, "gap_type": "indirect", "valence_top_at": "near k = (0.62, 0, 0)", "conduction_bottom_at": "zone-boundary point k = (0, 1, 0)", "least_direct_gap_eV": 1.72, "least_direct_gap_at": "zone-boundary point k = (0, 1, 0)", "band_gap_with_spin_orbit_eV": 1.6}, "ground_state": {"method": "r²SCAN+rVV10", "program": "dft", "energy_above_hull_meV_per_atom": 0, "band_gap_eV": 1.0, "magnetic_order": "none"}, "notes_on_the_results": {"notes": ["The gap with spin–orbit coupling is HSE06's, less the 0.01 eV that the coupling takes from the gap in r²SCAN on this structure."]}, "run_times": {"this_property": ["HSE06 single point with band energies (10 atoms, 48 k-points, bands at 5 k-points): 31 s on 16 vCPUs (Intel Xeon).", "r²SCAN single point, 2 runs (10 atoms): 11 s (128 k-points) and 13 s (36 k-points) on 4 vCPUs.", "r²SCAN single point with band energies, 3 runs (10 atoms, 36 k-points): from 18 s (bands at 17 k-points) to 32 s (bands at 53 k-points) on 4 vCPUs (Intel Xeon), summing to 74 s.", "r²SCAN+SOC single point with band energies (10 atoms, 36 k-points, with a search for the band edges over many further k-points): 29 s on 16 vCPUs (AMD EPYC).", "Together these used 23 vCPU-minutes.", "Of these, the runs added for a study of the band edges with spin–orbit coupling (methods run: r²SCAN, r²SCAN+SOC) used 14 vCPU-minutes.", "A calculation may also rest on runs that weren't added for it."]}}